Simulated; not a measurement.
{"formula": "Ni2AlSi", "space_group": "P4/mmm", "property": "orbital make-up of the electronic states", "method": {"name": "r²SCAN, with Löwdin's projections of the states", "program": "our DFT code", "known_error": "In our tests on 61 crystals, our DFT code and VASP agreed within 0.05 eV on a centre and 1 point on a share nine times in ten, but another choice of orbitals often changes a share by 10 to 60% of itself, and typically moves a centre by 0.1 eV, or by 0.3 for an early metal's d and 0.7 for a metal's p."}, "notes": ["Our DFT code projects the states on free atoms' orbitals, made orthogonal by Löwdin's method, and our own script averages over energy, so counts and shares are approximate.", "A shell's centre is the mean energy of the middle 80% of its filled states, over all its element's atoms, and its marks are the means around their 10% and 90% points. Its count includes its share of the bonds, so a formally empty shell has one too.", "Energies are from the Fermi level, and states are counted down to −12 eV, or −17 for Al 3p and Si 3p. A shell may have gaps between its marks, so its centre is a mean and needn't be a level. Weight in a distant band can pull a mark far out, and the centre too.", "Densities of states are of both spins, and are converged to about 5%, except beside narrow peaks and in dips. Those at the Fermi level are averaged over about 0.1 eV, so beside a steep edge they take in its tail.", "The rest of the states lies in shells that aren't named, such as most elements' outer s, or in no orbital, as between the atoms. Most metals' empty p shells aren't projected on, so their neighbours' counts and shares take in part of that weight."], "structure": {"cell": {"a": 2.799, "c": 5.758}, "sites": [["Ni", "2g", 0, 0, 0.2744], ["Al", "1c", 0.5, 0.5, 0], ["Si", "1d", 0.5, 0.5, 0.5]], "relaxed_in": "r²SCAN", "starting_structure": "a calculated one from the Alexandria database"}, "values": {"filled_shells": {"Ni 3d": {"electrons_per_atom": 8.9, "centre_eV": -2.86, "lower_mark_eV": -4.9, "upper_mark_eV": -1.3}, "Al 3p": {"electrons_per_atom": 2.5, "centre_eV": -4.84, "lower_mark_eV": -9.4, "upper_mark_eV": -1.1}, "Si 3p": {"electrons_per_atom": 3.0, "centre_eV": -5.82, "lower_mark_eV": -9.9, "upper_mark_eV": -1.8}}, "states_at_the_fermi_level_per_eV_per_atom": 0.23, "mean_states_per_eV_per_atom_in_ranges_from_the_fermi_level": {"−1.5 to 0 eV": 0.55, "−0.3 to 0 eV": 0.27, "0 to 0.3 eV": 0.21, "0 to 1.5 eV": 0.23}, "shares_at_the_fermi_level_percent": {"Ni 3d": 49, "Al 3p": 19, "Si 3p": 16, "the rest": 16}, "states_at_the_fermi_level_per_eV_per_atom_of_its_element": {"Ni 3d": 0.23, "Al 3p": 0.18, "Si 3p": 0.15}}, "ground_state": {"method": "r²SCAN", "program": "our DFT code", "energy_above_hull_meV_per_atom": 49, "magnetic_order": "none"}, "notes_on_the_results": {"notes": ["Within 1.5 eV of the Fermi level the density of states, per eV and atom and averaged over about 0.1 eV, is highest (0.98) at −1.05 eV. It stays above half of that from −1.38 to −0.63 eV. Within 1.5 eV of the Fermi level it is lowest (0.18) at +0.40 eV.", "The remaining notes are on the crystal's structure and ground state.", "The crystal lies 49 meV per atom above another structure of this formula, one from Alexandria in space group P6_3/mmc."]}, "run_times": {"this_property": ["Our DFT code, r²SCAN single point with density of states (4 atoms, 1,014 k-points, 6,348-point k-mesh for the density of states): 30 s on 4 vCPUs (Intel Xeon)."]}}